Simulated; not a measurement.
{"formula": "Na3PuTi2S6", "space_group": "C2/m", "property": "relaxed structure and formation energy", "method": {"name": "r²SCAN", "program": "dft", "known_error": "On compounds of Pa to Cm in our tests, with or without rVV10, it missed over 50 measured formation enthalpies by 0.07 to 0.08 eV per atom and 147 volumes by 2.2% on average."}, "notes": ["A learned potential took the relaxation's first steps, and DFT finished it. No distortion of lower symmetry was looked for, except any that an order of spins or orbitals brings, so the crystal may be unstable against one.", "The values with spin–orbit coupling rest on a further run, with no atom moved and the spins started along c. All the others leave it out. With Pa to Cm we haven't tested the coupling's effect on the formation energy against measurement, and it can differ much between functionals and between programs.", "The hull is built from a list of measured and predicted phases of these elements, in the same method. Most of those were relaxed by a learned potential and then loosely by DFT, which in a few left the potential's cell as it was.", "In our tests the cohesive energies of 22 transition metals missed by 0.4 eV per atom on average, and a compound carries its elements' errors in proportion.", "In our tests the cohesive energies of Th to Cm missed by up to 1 eV per atom.", "The density takes Pu's mass number as 244.", "The states at the Fermi level are averaged over about 0.1 eV.", "A label such as Na1 counts that element's sites, in the structure's order.", "Our list of phases has no other structure of this formula, so none was compared.", "A partly filled 5f shell has several states in r²SCAN, and a calculation can end in one that is up to 0.1 eV per atom above the lowest, with another gap and another ranking of the magnetic orders.", "The moments on plutonium are the spins alone, without the orbital moment, which opposes the spin and is usually as large or larger. The real moments on plutonium, and their order, may be quite different, or they may vanish. With five 5f electrons plutonium's real moment is about 1 μB at most, and with six it is zero, so a larger spin here doesn't mean a larger real moment.", "Plutonium has no stable isotope, so this crystal is radioactive.", "r²SCAN puts the filled 5f levels of plutonium too high and the empty ones too low, which can close a gap, and then makes its magnetic order unreliable.", "Without a U, r²SCAN can turn an insulating sulfide or selenide with moments into a metal, as r²SCAN did GaV₄S₈ in our tests, though most such metals had no gap in HSE06 either.", "r²SCAN can give a metal moments that are too large, or that the real one lacks, and can choose the wrong order."], "caution": "Some of these results are doubtful; see the notes after them.", "structure": {"cell": {"a": 6.488, "b": 11.336, "c": 6.96, "beta": 108.55}, "sites": [["Na", "2a", 0, 0, 0], ["Na", "4g", 0, 0.3376, 0], ["Pu", "2d", 0, 0.5, 0.5], ["Ti", "4h", 0, 0.1653, 0.5], ["S", "4i", 0.217, 0, 0.7197], ["S", "8j", 0.2509, 0.1804, 0.2843]], "relaxed_in": "r²SCAN", "before_relaxation": {"source": "a calculated one from the Alexandria database", "space_group": "C2/m", "cell": {"a": 6.46, "b": 11.21, "c": 7.022, "beta": 108.1}, "sites": [["Na", "2a", 0, 0, 0], ["Na", "4g", 0, 0.3382, 0], ["Pu", "2d", 0, 0.5, 0.5], ["Ti", "4h", 0, 0.1679, 0.5], ["S", "4i", 0.215, 0, 0.7151], ["S", "8j", 0.2491, 0.1786, 0.2847]]}}, "values": {"formation_energy_eV_per_atom": -1.68, "energy_above_hull_meV_per_atom": 30, "cohesive_energy_eV_per_atom": 4.48, "band_gap_eV": 0.0, "states_at_fermi_level_per_eV_per_atom": 0.2, "unenhanced_sommerfeld_coefficient_mJ_per_K2_per_mol_of_atoms": 0.46, "density_g_per_cm3": 4.11, "volume_Å3_per_atom": 20.22, "magnetic_order": "ferromagnetic", "kind_of_order_is_decided_in_this_method": false, "net_moment_μB_per_formula_unit": 7.0, "formation_energy_with_spin_orbit_eV_per_atom": -1.682, "band_gap_with_spin_orbit_eV": 0.0, "states_at_fermi_level_with_spin_orbit_per_eV_per_atom": 0.11, "dimensions_of_bonding": 3, "is_polar": false, "nearest_neighbours_Å": {"Ti–S": 2.53, "Na–S": 2.74, "Pu–S": 2.74}, "neighbours": {"Na1": "6 S (2 at 2.74 and 4 at 2.95 Å) [NaS₆ octahedron, angles 80 to 100°]", "Na2": "6 S (2 at 2.77, 2 at 2.88 and 2 at 2.93 Å) [NaS₆ octahedron, angles 78 to 100°]", "Pu": "6 S at 2.74 Å [PuS₆ octahedron, angles 83 to 97°]", "Ti": "6 S (2 at 2.53, 2 at 2.54 and 2 at 2.55 Å) [TiS₆ octahedron, angles 84 to 94°]", "S1": "2 Ti at 2.54 Å, 1 Pu at 2.74 Å and 3 Na (1 at 2.74 and 2 at 2.88 Å)", "S2": "2 Ti at 2.53 and 2.55 Å, 1 Pu at 2.74 Å and 3 Na (1 at 2.77, 1 at 2.93 and 1 at 2.95 Å)"}, "shortest_distances_of_other_pairs_Å": {"Na–Na": 3.68, "Pu–Ti": 3.75, "Ti–Ti": 3.75, "Na–Pu": 3.93, "Na–Ti": 3.93}, "lowest_mixture_of_other_formulas": [{"formula": "NaTiS2", "space_group": "R-3m", "share_of_atoms": 0.667, "formation_energy_eV_per_atom": -1.597, "structure_is_from": "the Materials Project"}, {"formula": "NaPuS2", "space_group": "R-3m", "share_of_atoms": 0.333, "formation_energy_eV_per_atom": -1.938, "structure_is_by_analogy": true}], "energy_above_that_mixture_meV_per_atom": 30}, "notes_on_the_results": {"notes": ["Another state ties with parallel spins, which are shown by convention.", "Through its 6 S, each Na shares edges with 6 Na, 2 Pu and 4 Ti, and corners with 2 Pu and 4 Ti. Through its 6 S, Pu shares edges with 6 Na and 6 Ti, and corners with 6 Na. Through its 6 S, Ti shares edges with 6 Na, 3 Pu and 3 Ti, and corners with 6 Na.", "The formation energy is relative to bcc Na, distorted δ-Pu (not its usual form, antiferromagnetic in r²SCAN, unlike the real metal), ω-Ti (lower in r²SCAN than its usual form) and orthorhombic S₈.", "The magnetic order is undecided, since the lowest states are too close to rank with confidence."]}, "run_times": {"relaxation_and_ground_state": ["The learned potential PET-OMat, first guess at the structure, which DFT may not use (12 atoms): 6 s on 4 vCPUs (AMD EPYC).", "r²SCAN single point (12 atoms, 36 k-points, spin-polarised): 3.7 min on 4 vCPUs (Intel Xeon).", "r²SCAN single point, 22 runs (spin-polarised): from 22 s (12 atoms, 240 k-points, light settings) to 35 min (48 atoms, 128 k-points) on 16 vCPUs, summing to 83 min.", "r²SCAN relaxation, 4 runs (spin-polarised): from 3.3 min (12 atoms, 180 k-points, 6 steps) to 36 min (48 atoms, 48 k-points, 7 steps) on 16 vCPUs, summing to 52 min.", "r²SCAN single point with band energies, 2 runs (12 atoms, 8×8×8 k-mesh, spin-polarised): 81 s (bands at 20 k-points) and 4.7 min (bands at 272 k-points) on 16 vCPUs.", "r²SCAN single point with density of states (12 atoms, 100 k-points, 800-point k-mesh for the density of states, spin-polarised): 56 s on 16 vCPUs (Intel Xeon).", "r²SCAN+SOC single point with density of states (12 atoms, 100 k-points, 800-point k-mesh for the density of states): 13 min on 16 vCPUs (Intel Xeon).", "Together these used 42 vCPU-hours."]}}